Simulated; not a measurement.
{"formula": "W3MoSe8", "space_group": "P-6m2", "property": "electronic permittivity and Born charges", "method": {"name": "HSE06 perturbation theory, with the ions held, on the structure from r²SCAN+rVV10", "program": "dft", "known_error": "In our tests of HSE06 on 19 crystals without moments, the electronic permittivity was typically 2% from the measured one, and at worst 35% too low."}, "notes": ["Those differ slightly, which adds to the error of any difference between the runs, and can by itself fail a check.", "The indices and the reflectance, at normal incidence, hold well below the gap and above the vibrations, and the polarisability is by Clausius and Mossotti's relation. A single permittivity is a mean over directions, and the single index and the reflectance follow from the mean electronic permittivity. The principal indices are listed lowest first, and the birefringence is their spread.", "Tensors have x along a and y in the plane of a and b, and a Born tensor is that of the atom at its site's listed position, with a row for each direction of the field. An element's sites are numbered in the structure's order.", "The structure's stability wasn't tested in HSE06.", "The values leave out spin–orbit coupling."], "caution": "Some of these results are doubtful; see the notes after them.", "values": {"electronic_permittivity": 11.6, "refractive_index": 3.41, "principal_refractive_indices": [2.485, 3.79, 3.79], "birefringence": 1.305, "reflectance_below_the_gap": 0.299, "electronic_polarisability_Å3_per_formula_unit": 46.2, "electronic_permittivity_tensor": [[14.4, 0, 0], [0, 14.4, 0], [0, 0, 6.18]], "born_charges_e": [{"site": "W1", "mean": -1.01, "tensor": [[-1.22, 0, 0], [0, -1.22, 0], [0, 0, -0.61]]}, {"site": "W2", "mean": -1.02, "tensor": [[-1.22, 0, 0], [0, -1.22, 0], [0, 0, -0.62]]}, {"site": "Mo", "mean": -1.44, "tensor": [[-1.79, 0, 0], [0, -1.79, 0], [0, 0, -0.73]]}, {"site": "Se1", "mean": 0.51, "tensor": [[0.61, 0, 0], [0, 0.61, 0], [0, 0, 0.31]]}, {"site": "Se2", "mean": 0.51, "tensor": [[0.61, 0, 0], [0, 0.61, 0], [0, 0, 0.29]]}, {"site": "Se3", "mean": 0.51, "tensor": [[0.61, 0, 0], [0, 0.61, 0], [0, 0, 0.31]]}, {"site": "Se4", "mean": 0.72, "tensor": [[0.9, 0, 0], [0, 0.9, 0], [0, 0, 0.38]]}]}, "structure": {"cell": {"a": 3.301, "c": 26.27}, "sites": [["W", "1a", 0, 0, 0], ["W", "2h", "1/3", "2/3", 0.2502], ["Mo", "1b", 0, 0, 0.5], ["Se", "2g", 0, 0, 0.1868], ["Se", "2g", 0, 0, 0.3136], ["Se", "2h", "1/3", "2/3", 0.0634], ["Se", "2h", "1/3", "2/3", 0.4369]], "relaxed_in": "r²SCAN+rVV10", "starting_structure": "a calculated one from the Alexandria database"}, "ground_state": {"method": "r²SCAN+rVV10", "program": "dft", "energy_above_hull_meV_per_atom": 1, "magnetic_order": "none"}, "notes_on_the_results": {"notes": ["The field's k-mesh was a little too coarse. So HSE06's response is corrected by two thirds of the change that r²SCAN shows from that mesh to a converged one, since HSE06's electronic permittivity changed by about that share in our tests. Uncorrected, the mean electronic permittivity is 11.53.", "Where the gap without exact exchange is narrow or closed, as it is here, HSE06's electronic permittivity can be far off.", "The remaining notes are on the crystal's structure and ground state.", "The crystal's relaxation began in space group P3m1 with 12 atoms in the primitive cell, and ended within 0.03 Å of the higher symmetry of space group P-6m2.", "At its size, the gap in r²SCAN+rVV10 is typically 20 to 40% too narrow, by our tests, and can be under half the real one."]}, "run_times": {"this_property": ["HSE06 single point (12 atoms, 49 k-points): 29 s on 16 vCPUs (AMD EPYC).", "HSE06 DFPT permittivity and Born charges with their ground state (12 atoms, 49 k-points): 6.7 min on 32 vCPUs (AMD EPYC).", "r²SCAN DFPT permittivity and Born charges with their ground state (12 atoms, 49 k-points): 61 s on 16 vCPUs (AMD EPYC).", "r²SCAN DFPT permittivity and Born charges with their ground state (12 atoms, 200 k-points, 200-point k-mesh for the density and further k-points of its own for the field's response): 64 s on 16 vCPUs (AMD EPYC).", "Together these used 4.2 vCPU-hours."]}}